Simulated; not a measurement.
{"subject": "A step of wet etching: the Si–Si bond of Si(OH)₃–SiH₃, attacked in water by HCl, with 3 further water molecules", "context": "The cluster is a free molecule that stands for one site of silicon, with no lattice to hold it. The etchant is met in hydrochloric acid and the SC-2 clean. Clusters and etchants are crossed systematically, so this needn't be a workable etch, and one step's rate isn't a film's etch rate.", "cluster_smiles": "O[Si:1](O)(O)[SiH3:2]", "etchant_smiles": "[ClH:3]", "numbered_atoms": "1 is the centre, 2 leaves it, and 3 or an atom like it attacks. Protons on N, O, S and halogens are free to move, so the names are of the starting forms.", "total_charge": 0, "method": {"search": "A learned potential (OrbMol-v2), with a correction for the solvent that we fitted to DFT, searched at random for the complexes, intermediates and saddles, with protons passing directly or by way of the other molecules. It kept only paths on which the named etchant breaks the named bond, though a water may bind the centre too, and which leave the cluster's other bonds whole. So an attack by another of the molecules, on another bond or on a capping group may be faster. Most of that search ran on a quicker network that we taught to copy the potential, which then refined the lowest. All structures are closed shells, so no path by way of radicals, or of the solid's own electrons and holes, was searched.", "structures_and_vibrations": "B3LYP-D4 in PySCF, in a C-PCM continuum of water with SMD's radii (but at least 2 Å for metals), then converged the lowest candidates, followed each saddle downhill to both its ends by relaxations in short steps, and gave the vibrations, by differences of its forces. Its basis is def2-SVP on H to F, and def2-TZVP on heavier atoms without the main groups' f functions, with diffuse functions on N, chalcogens and halogens. Every structure, vibration and energy here is from DFT or beyond. ", "energies": "Final energies are single points by PySCF, in the def2-TZVPD basis with density fitting, in SMD's continuum of water at 25 °C, with SMD18's radii for Br and I and at least 2 Å for each metal. Elements past Kr have def2's scalar-relativistic core potentials, and there is no other relativity, no spin–orbit coupling and no counterpoise correction. The second continuum is C-PCM, with 1.2 times the van der Waals radii (1.32 Å for H, and at least 2.4 Å for metals) and no surface tensions. The values in a vacuum are on the same structures. There most ions with two or more negative charges don't bind their last electrons, which only the basis holds in. CCSD(T) is a composite estimate of its basis limit in a vacuum, with ωB97M-V's solvation energy added: Hartree–Fock in quadruple zeta, MP2's correlation extrapolated from triple and quadruple zeta (both by PySCF), and Psi4's DLPNO-CCSD(T) less its local MP2 in triple zeta, with its normal cut-offs, but for a tight one on pairs and looser ones on triples. The bases are jun-cc-pV(n+d)Z for H, B to F and Al to Cl, cc-pwCVnZ for the d block, and aug-cc-pwCVnZ less its highest diffuse shell for the heavier p block, with core potentials from Cu on. The d block's outer cores and the heavier p block's d shells are correlated, and other cores are frozen. On 14 small reactions of ours, the local approximation was 0.014 eV (0.6% of their mean size) from canonical CCSD(T) on average, and at most 0.04 eV (3%), and bound every complex a little too weakly.", "charges_and_bond_orders": "Charges, Wiberg's bond orders (both in intrinsic atomic orbitals) and frontier levels are ωB97M-V's in SMD. Atoms are numbered by their lines in that point's own structure, and angles are in degrees.", "free_energies": "A free energy adds to each method's energy the zero-point and thermal terms of a rigid rotor and harmonic oscillator, with Grimme's free-rotor entropy for soft modes, at 1 mol/L. Each state is the lowest arrangement that was found for it, with no symmetry number or entropy of conformers, so values are for one bond. Changes of conformer and of hydrogen bonds, the moves of protons away from an intermediate's centre or within the reactants' and products' complexes, and a metal's uptake of water are all taken to be fast.", "barriers_and_rates": "The barrier is the largest rise in free energy along the path, from the separate reactants, their complex, or any intermediate that is reached before that rise's top. B3LYP-D4, with estimated thermal terms, judges which minima off the path are so reached. But where such a minimum seemed deep enough to raise the barrier, and its way in lay within about 30 kJ/mol of that top, ωB97M-V at 25 °C settles it for all methods. Every method's barrier is along the path that is lowest by ωB97M-V, which needn't be its own lowest. Rates are Eyring's, with no tunnelling or recrossing. The continuum is that of pure water at 25 °C at every temperature, which is a rough stand-in for a hot or concentrated bath, and its own entropy is counted in the energy. Bringing molecules together costs a gas's entropy here, so a barrier from the separate reactants probably grows too fast with temperature, by roughly 15 kJ/mol in 100 K, and these rates give no reliable activation energy."}, "known_errors": "These calculations missed their check against measurements, in every method. On 31 measured rates of molecules in water, ωB97M-V's barriers are 13 kJ/mol (17%) off on average, which is over a hundredfold in rate. It orders 49 of 53 clearly different pairs of molecules' rates rightly, but its differences are about as far off as the measured ones are large. Against 19 etch rates of Si, Ge and their compounds, each taken as one site's barrier, it's 27 kJ/mol (30%) off, and orders only 16 of 21 clear pairs rightly, so it doesn't predict selectivities. Its 22 activation energies are 30 kJ/mol (51%) too low on average. No molecule tested an oxidation, fluoride's attack on Si, or any bond of Si or Ge but Si–O, and nothing tested HfO₂, ZrO₂, a low-k film or any III–V compound but AlN. For Si–Si and Si–H bonds, ωB97M-V's barriers are 4 kJ/mol (5%) off on average against five etch rates of silicon, in baths with no oxidant. In our own tests, three new searches in place of the one, with an earlier and less thorough way of following them up, moved 102 barriers by 4 kJ/mol (6%) on average, 13 of them by over 10, and by at most 26. Converging and vibrating the structures again in a triple-zeta basis on every atom moved 21 smaller cases' barriers by 1.2 kJ/mol (1.4%) on average, and by at most 4. The forces leave out the grid's response. Adding it, on a finer grid, moved 34 structures' free energies by 0.3 kJ/mol on average (0.4% of a typical barrier), and by at most 3.", "separate_reactants": {"about": "The zero of every level is the cluster alone at 1 mol/L, and the etchant together with its waters at 1 mol/L, each in the continuum. That leaves out the coming together of Cl⁻ and H₃O⁺ from a dilute bath, whose free energy is +22 kJ/mol by ωB97M-V at 1 mol/L, from three waters round each.", "cluster": {"centre": "Si2", "centre's_charge": 1.56, "centre's_neighbours": [{"atoms": "Si2–Si5", "group": "SiH₃, which leaves", "length_ang": 2.341, "bond_order": 0.9, "charge": 0.3}, {"atoms": "Si2–O1", "group": "OH", "length_ang": 1.649, "bond_order": 0.74, "charge": -0.91, "hydrogen_bonds_accepted": 0, "angle_from_the_leaving_atom": 114}, {"atoms": "Si2–O3", "group": "OH", "length_ang": 1.648, "bond_order": 0.76, "charge": -0.91, "hydrogen_bonds_accepted": 0, "angle_from_the_leaving_atom": 105}, {"atoms": "Si2–O4", "group": "OH", "length_ang": 1.649, "bond_order": 0.74, "charge": -0.91, "hydrogen_bonds_accepted": 0, "angle_from_the_leaving_atom": 114}], "highest_filled_eV": -10.131, "lowest_empty_eV": 0.69}, "etchant_with_its_waters": {"molecules": "Cl⁻ + H₃O⁺ + 2 H₂O", "highest_filled_eV": -9.665}}, "mechanism": "direct: no adduct of the new group was found to lie on the path", "lowest_path_found": [{"point": "the reactants' complex", "molecules": "Si₂H₆O₃ + Cl⁻ + H₃O⁺ + 2 H₂O", "free_energy_at_25_C_kJ_per_mol": {"ωB97M-V": 14.6, "PBE0-D3(BJ)": 10.5, "r²SCAN-D4": 12.0, "LC-ωPBE-D3(BJ)": 16.2, "CCSD(T)": 12.8, "ωB97M-V in C-PCM": 14.1}, "energy_without_thermal_terms_by_ωB97M-V_kJ_per_mol": -46.8, "centre": "Si2", "centre's_charge": 1.51, "centre's_neighbours": [{"atoms": "Si2–Si5", "group": "SiH₃, which leaves", "length_ang": 2.337, "bond_order": 0.93, "charge": 0.34}, {"atoms": "Si2–O1", "group": "OH", "length_ang": 1.682, "bond_order": 0.66, "charge": -0.87, "hydrogen_bonds_accepted": 1, "angle_from_the_leaving_atom": 112}, {"atoms": "Si2–O3", "group": "OH", "length_ang": 1.637, "bond_order": 0.79, "charge": -0.92, "hydrogen_bonds_accepted": 0, "angle_from_the_leaving_atom": 110}, {"atoms": "Si2–O4", "group": "OH", "length_ang": 1.637, "bond_order": 0.79, "charge": -0.93, "hydrogen_bonds_accepted": 0, "angle_from_the_leaving_atom": 109}]}, {"point": "saddle 1", "what": "Between the two ends of its descents, Si2–Cl6 forms, Si2–Si5 breaks, H11 moves from O3 to Si5 and H18 moves from O7 to O3.", "unstable_mode_per_cm": "128i", "that_mode_mostly_changes": ["Si2–Si5"], "free_energy_at_25_C_kJ_per_mol": {"ωB97M-V": 120.7, "PBE0-D3(BJ)": 122.3, "r²SCAN-D4": 125.2, "LC-ωPBE-D3(BJ)": 132.9, "CCSD(T)": 129.8, "ωB97M-V in C-PCM": 126.3}, "energy_without_thermal_terms_by_ωB97M-V_kJ_per_mol": 75.6, "centre": "Si2", "centre's_charge": 1.71, "centre's_neighbours": [{"atoms": "Si2–Si5", "group": "SiH₃, which leaves", "length_ang": 3.241, "bond_order": 0.23, "charge": -0.26}, {"atoms": "Si2–O1", "group": "OH", "length_ang": 1.639, "bond_order": 0.76, "charge": -0.9, "hydrogen_bonds_accepted": 0, "angle_from_the_leaving_atom": 81}, {"atoms": "Si2–O3", "group": "OH", "length_ang": 1.653, "bond_order": 0.71, "charge": -0.87, "hydrogen_bonds_accepted": 1, "angle_from_the_leaving_atom": 81}, {"atoms": "Si2–O4", "group": "OH", "length_ang": 1.653, "bond_order": 0.71, "charge": -0.87, "hydrogen_bonds_accepted": 1, "angle_from_the_leaving_atom": 81}, {"atoms": "Si2–Cl6", "group": "Cl", "length_ang": 2.101, "bond_order": 0.79, "charge": -0.41, "hydrogen_bonds_accepted": 0, "angle_from_the_leaving_atom": 179}]}, {"point": "the products' complex", "molecules": "SiH₃O₃Cl + SiH₄ + 3 H₂O", "free_energy_at_25_C_kJ_per_mol": {"ωB97M-V": -73.0, "PBE0-D3(BJ)": -52.3, "r²SCAN-D4": -60.6, "LC-ωPBE-D3(BJ)": -63.1, "CCSD(T)": -74.5, "ωB97M-V in C-PCM": -74.7}, "energy_without_thermal_terms_by_ωB97M-V_kJ_per_mol": -114.2, "centre": "Si2", "centre's_charge": 1.78, "centre's_neighbours": [{"atoms": "Si2–Si5", "group": "SiH₄, which leaves", "length_ang": 4.263, "bond_order": 0, "charge": 0.57}, {"atoms": "Si2–O1", "group": "OH", "length_ang": 1.631, "bond_order": 0.76, "charge": -0.91, "hydrogen_bonds_accepted": 0}, {"atoms": "Si2–O3", "group": "OH", "length_ang": 1.613, "bond_order": 0.79, "charge": -0.94, "hydrogen_bonds_accepted": 0}, {"atoms": "Si2–O4", "group": "OH", "length_ang": 1.616, "bond_order": 0.79, "charge": -0.93, "hydrogen_bonds_accepted": 0}, {"atoms": "Si2–Cl6", "group": "Cl", "length_ang": 2.093, "bond_order": 0.8, "charge": -0.41, "hydrogen_bonds_accepted": 0}], "imaginary_modes_counted_as_real_per_cm": ["29i"]}], "barrier": {"at_25_C_kJ_per_mol": {"ωB97M-V": 120.7, "PBE0-D3(BJ)": 122.3, "r²SCAN-D4": 125.2, "LC-ωPBE-D3(BJ)": 132.9, "CCSD(T)": 129.8, "ωB97M-V in C-PCM": 126.3}, "range_over_the_methods_kJ_per_mol": 12.2, "that_range_as_percent_of_ωB97M-V's_barrier": 10, "by_ωB97M-V_it_runs": "from the separate reactants to saddle 1", "its_parts_by_ωB97M-V_kJ_per_mol": {"energy_in_a_vacuum": 49.7, "the_continuum": 25.9, "zero_point_energy": -1.2, "thermal_enthalpy": 3.4, "minus_T_times_entropy": 42.9}, "the_same_rise_by_the_structures'_B3LYP-D4_kJ_per_mol": 139.0}, "rates": [{"celsius": 25, "barrier_by_ωB97M-V_kJ_per_mol": 120.7, "log10_of_the_rate_per_second_with_1_mol_per_L_of_etchant_with_its_parts_together": {"ωB97M-V": -8.3, "PBE0-D3(BJ)": -8.6, "r²SCAN-D4": -9.1, "LC-ωPBE-D3(BJ)": -10.5, "CCSD(T)": -9.9, "ωB97M-V in C-PCM": -9.3}}, {"celsius": 80, "barrier_by_ωB97M-V_kJ_per_mol": 129.5, "log10_of_the_rate_per_second_with_1_mol_per_L_of_etchant_with_its_parts_together": {"ωB97M-V": -6.3, "PBE0-D3(BJ)": -6.5, "r²SCAN-D4": -7.0, "LC-ωPBE-D3(BJ)": -8.1, "CCSD(T)": -7.6, "ωB97M-V in C-PCM": -7.1}}], "another_path": {"mechanism": "associative: the centre takes a new group, and the bond breaks afterwards", "points": ["the reactants' complex", {"point": "saddle 2", "what": "Between the two ends of its descents, Si2–Cl6 forms.", "unstable_mode_per_cm": "96i", "that_mode_mostly_changes": ["Si2–Cl6"], "free_energy_at_25_C_kJ_per_mol": {"ωB97M-V": 101.4, "PBE0-D3(BJ)": 104.1, "r²SCAN-D4": 102.2, "LC-ωPBE-D3(BJ)": 106.2, "CCSD(T)": 105.4, "ωB97M-V in C-PCM": 97.9}, "energy_without_thermal_terms_by_ωB97M-V_kJ_per_mol": 45.6, "centre": "Si2", "centre's_charge": 1.49, "centre's_neighbours": [{"atoms": "Si2–Si5", "group": "SiH₃, which leaves", "length_ang": 2.415, "bond_order": 0.83, "charge": 0.2}, {"atoms": "Si2–O1", "group": "OH", "length_ang": 1.667, "bond_order": 0.73, "charge": -0.9, "hydrogen_bonds_accepted": 0, "angle_from_the_leaving_atom": 99}, {"atoms": "Si2–O3", "group": "OH", "length_ang": 1.681, "bond_order": 0.69, "charge": -0.86, "hydrogen_bonds_accepted": 1, "angle_from_the_leaving_atom": 99}, {"atoms": "Si2–O4", "group": "OH", "length_ang": 1.682, "bond_order": 0.69, "charge": -0.86, "hydrogen_bonds_accepted": 1, "angle_from_the_leaving_atom": 99}, {"atoms": "Si2–Cl6", "group": "Cl", "length_ang": 2.591, "bond_order": 0.34, "charge": -0.72, "hydrogen_bonds_accepted": 0, "angle_from_the_leaving_atom": 179}]}, {"point": "intermediate 1", "what": "an adduct", "molecules": "Si₂H₆O₃Cl⁻ + H₃O⁺ + 2 H₂O", "free_energy_at_25_C_kJ_per_mol": {"ωB97M-V": 97.7, "PBE0-D3(BJ)": 97.8, "r²SCAN-D4": 100.3, "LC-ωPBE-D3(BJ)": 98.1, "CCSD(T)": 100.6, "ωB97M-V in C-PCM": 102.1}, "energy_without_thermal_terms_by_ωB97M-V_kJ_per_mol": 42.2, "centre": "Si2", "centre's_charge": 1.38, "centre's_neighbours": [{"atoms": "Si2–Si5", "group": "SiH₃, which leaves", "length_ang": 2.358, "bond_order": 0.87, "charge": 0.28}, {"atoms": "Si2–O1", "group": "OH", "length_ang": 1.796, "bond_order": 0.52, "charge": -0.85, "hydrogen_bonds_accepted": 1, "angle_from_the_leaving_atom": 89}, {"atoms": "Si2–O3", "group": "OH", "length_ang": 1.701, "bond_order": 0.66, "charge": -0.88, "hydrogen_bonds_accepted": 1, "angle_from_the_leaving_atom": 123}, {"atoms": "Si2–O4", "group": "OH", "length_ang": 1.74, "bond_order": 0.62, "charge": -0.94, "hydrogen_bonds_accepted": 0, "angle_from_the_leaving_atom": 88}, {"atoms": "Si2–Cl6", "group": "Cl", "length_ang": 2.226, "bond_order": 0.68, "charge": -0.49, "hydrogen_bonds_accepted": 0, "angle_from_the_leaving_atom": 126}]}, {"point": "saddle 3", "what": "Between the two ends of its descents, Si2–Si5 breaks, H12 moves from O4 to Si5, H20 moves from O8 to O9 and H22 moves from O9 to O4.", "unstable_mode_per_cm": "127i", "that_mode_mostly_changes": ["Si2–Si5"], "free_energy_at_25_C_kJ_per_mol": {"ωB97M-V": 123.5, "PBE0-D3(BJ)": 125.0, "r²SCAN-D4": 127.9, "LC-ωPBE-D3(BJ)": 135.7, "CCSD(T)": 132.5, "ωB97M-V in C-PCM": 129.5}, "energy_without_thermal_terms_by_ωB97M-V_kJ_per_mol": 75.5, "centre": "Si2", "centre's_charge": 1.7, "centre's_neighbours": [{"atoms": "Si2–Si5", "group": "SiH₃, which leaves", "length_ang": 3.232, "bond_order": 0.23, "charge": -0.26}, {"atoms": "Si2–O1", "group": "OH", "length_ang": 1.639, "bond_order": 0.76, "charge": -0.9, "hydrogen_bonds_accepted": 0, "angle_from_the_leaving_atom": 81}, {"atoms": "Si2–O3", "group": "OH", "length_ang": 1.653, "bond_order": 0.71, "charge": -0.87, "hydrogen_bonds_accepted": 1, "angle_from_the_leaving_atom": 81}, {"atoms": "Si2–O4", "group": "OH", "length_ang": 1.653, "bond_order": 0.71, "charge": -0.87, "hydrogen_bonds_accepted": 1, "angle_from_the_leaving_atom": 81}, {"atoms": "Si2–Cl6", "group": "Cl", "length_ang": 2.102, "bond_order": 0.79, "charge": -0.41, "hydrogen_bonds_accepted": 0, "angle_from_the_leaving_atom": 179}], "other_changing_bonds": [{"atoms": "O8–H20", "length_ang": 1.056, "bond_order": 0.6}, {"atoms": "O9–H20", "length_ang": 1.449, "bond_order": 0.23}]}, "the products' complex"], "barrier_at_25_C_kJ_per_mol": {"ωB97M-V": 123.5, "PBE0-D3(BJ)": 125.0, "r²SCAN-D4": 127.9, "LC-ωPBE-D3(BJ)": 135.7, "CCSD(T)": 132.5, "ωB97M-V in C-PCM": 129.5}}, "net_reaction": {"about": "That bond's reaction with the neutral reagent, between separate molecules in the continuum with no explicit water, each at 1 mol/L but for water, which is pure. Against eight measured equilibria, ωB97M-V's net reactions are 28 kJ/mol (109%) too favourable for the four in which HF replaces a borate's OH, and 6 (47%) off on average for the rest.", "smiles": "Cl + O[Si](O)(O)[SiH3] >> O[Si](O)(O)Cl + [SiH4]", "free_energy_at_25_C_kJ_per_mol": {"ωB97M-V": -119.9, "PBE0-D3(BJ)": -105.2, "r²SCAN-D4": -115.1, "LC-ωPBE-D3(BJ)": -107.9, "CCSD(T)": -115.4, "ωB97M-V in C-PCM": -118.4}, "energy_without_thermal_terms_by_ωB97M-V_kJ_per_mol": -117.6}, "other_saddles_or_held_points": {"about": "These are the structures' own B3LYP-D4 energies, with no thermal terms, above the reactants' complex. None is on the paths above.", "list": [{"between": ["the products' complex", "an intermediate with the bond broken and a new group on the centre"], "is_a_saddle": true, "energy_kJ_per_mol": 126.8, "changing_bonds_ang": ["O–H 1.12", "Si–H 1.98"]}, {"between": ["intermediate 1", "an intermediate with the bond broken and a new group on the centre"], "is_a_saddle": true, "energy_kJ_per_mol": 148.8, "changing_bonds_ang": ["Si–Si 3.14"]}]}, "starts_in_the_search": 8078, "series": ["Si–SiH₃, with OH or SiH₃ on the centre, in which what changes is the number of SiH₃ groups on the centre", "Si–SiH₃, with H or OH on the centre, in which what changes is the number of OH groups on the centre", "Si–SiH₃, with OH or F on the centre, in which what changes is the number of F groups on the centre", "M(OH)₃–M′H₃, in which what changes is the elements M and M′", "Si(OH)₃ bound to a larger piece of Si or SiGe, in which what changes is the group that leaves", "Si(OH)₃ bound to a substituted Si, in which what changes is the group that leaves", "Si(OH)₃ bound to a dopant, in which what changes is the group that leaves", "Si(OH)₃–SiH₃ with each etchant"], "structures_ang": {"the separate cluster": ["O -1.732 -1.015 0.006", "Si -0.203 -0.495 -0.323", "O 0.936 -1.598 0.124", "O -0.298 -0.325 -1.960", "Si 0.374 1.481 0.791", "H -1.951 -1.254 0.920", "H 0.886 -2.505 -0.220", "H 0.492 -0.037 -2.441", "H 0.319 1.281 2.263", "H -0.574 2.564 0.421", "H 1.750 1.904 0.418"], "the reactants' complex": ["O 1.320 -0.985 0.280", "Si 0.339 -0.345 1.487", "O -1.021 -1.255 1.423", "O 0.071 1.242 1.187", "Si 1.323 -0.553 3.598", "Cl -2.619 -1.172 -1.265", "O 0.270 -1.218 -2.119", "O 0.502 1.156 -2.891", "O -1.412 1.747 -1.057", "H 2.208 -0.606 0.169", "H -1.581 -1.259 0.607", "H -0.458 1.500 0.389", "H 1.550 -1.987 3.913", "H 0.440 0.038 4.637", "H 2.629 0.155 3.617", "H -1.964 0.935 -1.142", "H 0.731 -1.209 -1.218", "H -0.717 -1.293 -1.911", "H 0.227 1.311 -3.808", "H -0.208 1.550 -2.322", "H 0.401 -0.249 -2.515", "H -2.032 2.494 -1.057"], "saddle 1": ["O 0.251 2.164 -2.207", "Si 0.273 1.092 -0.967", "O 0.723 -0.465 -1.293", "O -0.814 1.301 0.260", "Si -2.411 0.065 -2.465", "Cl 2.010 1.735 0.023", "O 2.029 -2.016 0.536", "O 1.545 -1.150 2.835", "O -0.255 0.594 2.838", "H -0.505 2.037 -2.806", "H 0.026 -0.964 -1.756", "H -1.718 1.042 0.003", "H -2.830 0.790 -3.734", "H -2.470 -1.361 -2.990", "H -3.745 0.093 -1.736", "H 0.789 -0.413 2.821", "H 2.978 -1.957 0.343", "H 1.582 -1.463 -0.153", "H 1.742 -1.504 1.859", "H 1.227 -1.899 3.370", "H 0.044 1.393 3.301", "H -0.471 0.884 1.917"], "the products' complex": ["O -2.979 0.164 -2.208", "Si -1.678 0.484 -1.279", "O -2.135 0.077 0.214", "O -0.385 -0.274 -1.882", "Si 0.388 -2.896 0.297", "Cl -1.268 2.537 -1.303", "O 2.048 0.426 -1.137", "O 1.630 1.839 1.211", "O -0.698 0.816 2.300", "H -2.889 0.208 -3.172", "H -1.027 -3.030 -0.124", "H 0.542 -0.018 -1.596", "H 0.583 -1.624 1.029", "H 0.737 -4.030 1.191", "H 1.272 -2.932 -0.892", "H 0.140 1.212 1.959", "H 1.960 0.906 -0.280", "H 2.586 -0.356 -0.935", "H 1.517 2.776 0.980", "H 2.381 1.825 1.827", "H -1.134 1.530 2.791", "H -1.591 0.361 1.007"], "saddle 2": ["O 0.431 2.432 -1.794", "Si -0.161 1.057 -1.061", "O 0.617 -0.400 -1.374", "O -0.901 1.210 0.441", "Si -2.137 0.714 -2.406", "Cl 1.946 1.391 0.410", "O 1.960 -2.072 0.268", "O 1.550 -1.577 2.678", "O -0.200 0.196 2.848", "H -0.117 2.741 -2.532", "H 0.141 -0.974 -1.996", "H -1.869 1.142 0.409", "H -2.371 1.822 -3.381", "H -2.071 -0.543 -3.212", "H -3.379 0.614 -1.583", "H 2.375 -1.225 3.057", "H 1.584 -2.932 0.021", "H 1.497 -1.402 -0.305", "H 1.725 -1.787 1.653", "H 0.809 -0.822 2.752", "H -1.043 -0.176 3.152", "H -0.387 0.590 1.954"], "intermediate 1": ["O -1.021 0.165 1.176", "Si -0.488 1.711 0.434", "O -1.402 1.386 -0.964", "O 0.101 3.255 -0.112", "Si 1.754 1.024 0.671", "Cl -1.707 2.736 1.989", "O 1.436 -3.273 0.357", "O -1.142 -0.968 -2.308", "O -0.833 -2.034 0.009", "H -1.929 0.171 1.520", "H -1.350 2.108 -1.610", "H -0.534 3.989 -0.100", "H 2.627 1.519 -0.432", "H 2.314 1.588 1.935", "H 1.951 -0.450 0.750", "H -1.231 -0.066 -1.904", "H 1.389 -3.930 1.071", "H 2.115 -2.640 0.644", "H -0.344 -0.929 -2.858", "H -0.901 -1.747 -0.970", "H -0.864 -1.118 0.542", "H 0.058 -2.494 0.158"], "saddle 3": ["O 0.491 2.483 -1.684", "Si 0.354 1.183 -0.695", "O 0.759 -0.301 -1.300", "O -0.820 1.210 0.470", "Si -2.238 0.657 -2.553", "Cl 2.032 1.502 0.529", "O 1.710 -2.322 0.277", "O 1.428 -1.619 2.665", "O -0.607 -0.167 2.821", "H -0.219 2.533 -2.347", "H 0.087 -0.647 -1.916", "H -1.709 1.075 0.094", "H -2.509 1.643 -3.677", "H -2.307 -0.630 -3.357", "H -3.629 0.619 -1.942", "H 2.210 -1.110 2.945", "H 1.405 -1.598 -0.324", "H 2.643 -2.472 0.055", "H 1.569 -1.900 1.656", "H 0.586 -0.985 2.738", "H -0.541 0.471 3.549", "H -0.694 0.375 1.997"]}, "run_times": ["search by a learned potential (OrbMol-v2) plus a model of solvation, 3 runs (11 to 22 atoms): 36 to 1,178 s each on 16 vCPUs (AMD EPYC, Intel Xeon).", "convergence of saddles, with the descents to their ends, by B3LYP-D4 in C-PCM water, in PySCF, 6 runs (22 atoms): 367 to 896 s each on 8 vCPUs (AMD EPYC, Intel Xeon).", "relaxation of the lowest candidates by B3LYP-D4 in C-PCM water, in PySCF, 3 runs (22 atoms): 242 to 345 s each on 8 vCPUs (AMD EPYC).", "vibrations by B3LYP-D4 in C-PCM water, in PySCF, 6 runs (22 atoms): 481 to 620 s each on 16 vCPUs (AMD EPYC, Intel Xeon).", "relaxation of the lowest candidates by B3LYP-D4 in C-PCM water, in PySCF, 5 runs (2 to 11 atoms): 15 to 324 s each on 4 vCPUs (AMD EPYC).", "vibrations by B3LYP-D4 in C-PCM water, in PySCF, 5 runs (2 to 11 atoms): 7 to 170 s each on 4 vCPUs (AMD EPYC).", "search by a learned potential (OrbMol-v2) plus a model of solvation, 3 runs (2 to 8 atoms): 9 to 157 s each on 4 vCPUs (AMD EPYC, Intel Xeon).", "def2-TZVPD single points in PySCF, in four functionals in SMD water, and in ωB97M-V also in C-PCM and a vacuum, 11 runs (2 to 22 atoms): 9 to 717 s each on 4 vCPUs (AMD EPYC, Intel Xeon)."]}